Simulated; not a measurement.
{"formula": "Cu2O", "space_group": "Pn-3m", "property": "point defect", "of": {"defect": "N on O's site"}, "method": {"name": "r²SCAN supercell at one k-point, searched from several starting structures in PBEsol, corrected for its size, and set against HSE06's band edges, with the energies of the states that are stable or nearly so from a larger supercell of 120 atoms", "program": "VASP 6.6.1, with our DFT code for the band edges and the permittivity, and pydefect 0.10.1 for the correction", "known_error": "Twenty-four acceptors' levels were 0.26 eV from measured ones on average, and mostly too deep; formation energies were 0.5 eV off for Schottky and Frenkel pairs, nearly all in halides, and a like calculation of neutral oxygen vacancies was 0.8 eV off; those tests had no larger supercell, with which 21 acceptors' error fell from 0.22 to 0.16 eV."}, "notes": ["Charges from +1 to −1 were calculated, in a supercell of 54 atoms whose images lie 9.5 Å apart. There, at one mean-value k-point, away from Γ, VASP relaxed eight defect structures with PBEsol, and then, with r²SCAN, the best at each charge that the defect held. A relaxation stops, often at its first step in the second functional, once it is predicted to gain under 4 meV more in the first or 8 meV in the second, and that gain is counted. One that runs out of steps may have up to 50 meV left. The size correction (after Kumagai and Oba) uses a static permittivity of 9.2.", "N₂ and O₂ are taken as no richer than at 1000 K and 1 bar, and all else is at 0 K.", "Only the nearest neighbours are listed, so longer bonds may be left out.", "The remaining notes are on the crystal's structure and ground state.", "r²SCAN binds monovalent Cu in oxides too weakly against divalent Cu and the metal, by about 0.1 eV for each Cu atom in our test against measurement. So it makes Cu₂O unstable against CuO and Cu, though the real one is stable.", "r²SCAN puts Cu's and Ag's filled d levels too high, so such a compound's gap is typically 0.8 to 1.5 eV too narrow, and can close."], "caution": "Some of these results are doubtful; see the notes after them.", "structure": {"origin_choice": 2, "cell": {"a": 4.246}, "sites": [["Cu", "4b", 0, 0, 0], ["O", "2a", 0.25, 0.25, 0.25]], "relaxed_in": "r²SCAN", "starting_structure": "a measured one from the Crystallography Open Database"}, "values": {"host_band_gap_eV": 2.03, "stable_charges": [0, -1], "transition_levels": [{"charges": "0/-1", "above_valence_band_eV": 0.25, "below_conduction_band_eV": 1.78}], "formation_energy_with_fermi_level_at_valence_band_top_eV": {"0": 2.96, "-1": 3.21}, "formation_energy_with_fermi_level_in_mid_gap_eV": 2.2, "growth_for_these_energies": {"favours_the_defect": "most", "chemical_potentials_from_elements_at_0_K_eV": {"N": -1.03, "O": -1.54}, "in_equilibrium_with": ["the phases into which the crystal would decompose, in its place", "elemental Cu", "N₂ gas at 1000 K and 1 bar"]}, "unpaired_electrons": {"0": 1, "-1": 0}}, "ground_state": {"method": "r²SCAN", "program": "our DFT code", "energy_above_hull_meV_per_atom": 27, "magnetic_order": "none"}, "notes_on_the_results": {"notes": ["Aligned by the mean electrostatic potential, HSE06's valence-band top lies 0.85 eV below r²SCAN's, and its conduction-band bottom 0.39 eV above r²SCAN's, whose gap is 0.79 eV with the supercell's settings. Unless it is said below, a deep level stays put while those edges move, so its depth changes by that edge's shift.", "With r²SCAN, VASP also relaxed the states that are stable or nearly so in a larger supercell, of 120 atoms whose images lie 12.7 Å apart, and corrected them likewise. That changed their energies by −0.01 eV at +1, +0.04 eV at 0 and 0.00 eV at −1. The results include those changes, while the structures, the relaxation that follows a capture and any other state's energy are the first cell's. Counting from the valence-band top, the first cell alone gave (0/−1) at 0.29 eV.", "At a charge of 0 the hole has a wide orbital made of the band's own states, so that hole's energy is counted from the valence-band top, and moves with it from r²SCAN to HSE06.", "At a charge of −1, it has 4 Cu at 1.80 Å, where O had 4 Cu at 1.84 Å. At a charge of 0, with one unpaired electron and 50% of the atoms' spin on seven Cu and one N, it has 4 Cu at 1.80 Å, where O had 4 Cu at 1.84 Å.", "These energies put the crystal 27 meV per atom above its competing phases of other formulas, which is within the functional's error, so it is taken as level with them, which narrows the chemical potentials' range or fixes them.", "The following capture's numbers are only for information, and aren't settled, since a carrier has a wide orbital, which so small a cell confines. At a charge of 0 the defect can capture an electron from the conduction-band bottom, which frees 1.78 eV. The atoms then move, by 1.0 amu^½ Å in mass-weighted distance, and give 0.02 eV to phonons, so the emission peaks at 1.76 eV. They relax too little within the cell for the phonons' energy to be told from noise, but by a classical estimate the band is 0.08 eV wide at half its height at 300 K. The two states' parabolas cross 36.2 eV up, which is the classical barrier to capture without light. Any error in HSE06's gap passes into these energies.", "With the Fermi level at the valence-band top, the formation energy is 3.09 eV at a charge of +1. By these runs that charge is never stable, and in a larger cell the defect may not keep it."]}, "run_times": {"this_property": ["Our DFT code, r²SCAN single point (6 atoms, 108 k-points): 4 s on 4 vCPUs (AMD EPYC).", "Our DFT code, HSE06 single point (6 atoms, 256 k-points): 11 s on 16 vCPUs (AMD EPYC).", "Our DFT code, r²SCAN single point with band energies (6 atoms, 256 k-points, bands at 4 k-points): 6 s on 4 vCPUs (AMD EPYC).", "Our DFT code, r²SCAN DFPT Γ-point phonons, permittivity and Born charges with their ground state (6 atoms, 500 k-points, 500-point k-mesh for the density and further k-points of its own for the field's response): 13 s on 16 vCPUs (AMD EPYC).", "pydefect, finite-size charge corrections, 12 runs: 2 to 3 s each on 4 vCPUs (Intel Xeon), summing to 25 s.", "Its runs, timed or not, include those on the perfect crystal, and any on an element, but not those behind its hull of competing phases."]}}